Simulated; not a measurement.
{"formula": "Ni4Mo4O17(O2)", "space_group": "P1", "property": "relaxed structure and formation energy", "method": {"name": "r²SCAN+U (U = 2.4 eV on Ni and 2.7 eV on Mo)", "program": "dft", "known_error": "On oxides and halides with a U in our tests, it missed measured formation enthalpies by 0.03 eV per atom and volumes by 1% on average. Its competing phases and elements may have used any of our builds. Put on one zero, their energies agreed within 0.13 meV per atom in nine of ten, but about one magnetic run in fifty ended in another state."}, "notes": ["The hull is built from a list of measured and predicted phases of these elements, in the same method. Most of those were relaxed by a learned potential and then loosely by DFT, which in a few left the potential's cell as it was.", "The energies of the metals with a U, and of O₂, F₂ and Cl₂, each have a shift that is fitted to measured formation enthalpies.", "A label such as Ni1 counts that element's sites, in the structure's order.", "The formation energy is relative to Ni's fitted energy, Mo's fitted energy and O₂'s fitted energy.", "Its gap is called direct or indirect in the zone of the magnetic cell, which is twice as large as the crystal's primitive cell and folds its bands.", "In our tests on oxides, the gap in r²SCAN with a U missed measured ones by 0.5 eV on average, and was about as often too wide as too narrow.", "r²SCAN+U can choose the wrong magnetic order, or give one to a crystal that really has none."], "caution": "Some of these results are doubtful; see the notes after them.", "structure": {"cell": {"a": 6.813, "b": 6.866, "c": 9.24, "alpha": 76.84, "beta": 84.47, "gamma": 75.92}, "sites": [["Ni", "1a", 0, 0, 0], ["Ni", "1a", 0.0368, 0.1809, 0.2711], ["Ni", "1a", 0.3272, 0.4887, 0.6749], ["Ni", "1a", 0.3839, 0.667, 0.9422], ["Mo", "1a", 0.1929, 0.6354, 0.2873], ["Mo", "1a", 0.1983, 0.0296, 0.655], ["Mo", "1a", 0.4412, 0.1322, 0.0251], ["Mo", "1a", 0.9396, 0.5374, 0.9191], ["O", "1a", 0.0376, 0.4619, 0.296], ["O", "1a", 0.0313, 0.5244, 0.7381], ["O", "1a", 0.0538, 0.8998, 0.2223], ["O", "1a", 0.066, 0.7001, 0.9847], ["O", "1a", 0.1104, 0.0561, 0.4787], ["O", "1a", 0.2811, 0.6091, 0.4632], ["O", "1a", 0.3199, 0.9673, 0.9576], ["O", "1a", 0.3378, 0.1466, 0.2036], ["O", "1a", 0.3361, 0.7641, 0.7188], ["O", "1a", 0.3513, 0.2049, 0.6475], ["O", "1a", 0.3942, 0.3835, 0.9009], ["O", "1a", 0.4031, 0.5812, 0.1649], ["O", "1a", 0.6516, 0.4491, 0.6132], ["O", "1a", 0.6815, 0.6411, 0.9136], ["O", "1a", 0.7002, 0.03, 0.0348], ["O", "1a", 0.7064, 0.5857, 0.5243], ["O", "1a", 0.7717, 0.2132, 0.3097], ["O", "1a", 0.9898, 0.2836, 0.0397], ["O", "1a", 0.9869, 0.0832, 0.7767]], "relaxed_in": "r²SCAN+U (U = 2.4 eV on Ni and 2.7 eV on Mo)", "before_relaxation": {"source": "a calculated one from the Alexandria database", "space_group": "P1", "cell": {"a": 6.91, "b": 6.963, "c": 9.377, "alpha": 76.68, "beta": 83.7, "gamma": 76.03}, "sites": [["Ni", "1a", 0, 0, 0], ["Ni", "1a", 0.0441, 0.1796, 0.2742], ["Ni", "1a", 0.3302, 0.4885, 0.6733], ["Ni", "1a", 0.385, 0.6657, 0.9419], ["Mo", "1a", 0.1884, 0.6354, 0.2887], ["Mo", "1a", 0.2047, 0.0277, 0.655], ["Mo", "1a", 0.4424, 0.132, 0.0228], ["Mo", "1a", 0.9406, 0.5366, 0.9208], ["O", "1a", 0.0328, 0.4603, 0.3005], ["O", "1a", 0.0344, 0.5231, 0.7392], ["O", "1a", 0.0491, 0.9003, 0.2224], ["O", "1a", 0.0669, 0.7, 0.9857], ["O", "1a", 0.117, 0.0544, 0.4793], ["O", "1a", 0.2783, 0.6102, 0.4633], ["O", "1a", 0.3209, 0.9657, 0.9575], ["O", "1a", 0.3383, 0.1484, 0.2024], ["O", "1a", 0.3416, 0.7616, 0.7189], ["O", "1a", 0.3577, 0.2047, 0.6461], ["O", "1a", 0.3982, 0.3834, 0.8985], ["O", "1a", 0.3996, 0.5806, 0.1652], ["O", "1a", 0.6504, 0.4513, 0.6022], ["O", "1a", 0.6822, 0.6401, 0.9155], ["O", "1a", 0.7013, 0.0285, 0.0325], ["O", "1a", 0.7091, 0.5974, 0.5242], ["O", "1a", 0.7783, 0.1838, 0.3025], ["O", "1a", 0.9899, 0.2821, 0.041], ["O", "1a", 0.9911, 0.0818, 0.7771]]}}, "values": {"formation_energy_eV_per_atom": -1.47, "energy_above_hull_meV_per_atom": 79, "band_gap_eV": 0.82, "gap_is_direct": true, "least_direct_gap_eV": 0.82, "density_g_per_cm3": 3.76, "volume_Å3_per_atom": 15.11, "magnetic_order": "antiferromagnetic", "kind_of_order_is_decided_in_this_method": true, "net_moment_μB_per_formula_unit": 0.0, "dimensions_of_bonding": 3, "is_polar": true, "nearest_neighbours_Å": {"O–O": 1.21, "Mo–O": 1.73, "Ni–O": 1.78}, "neighbours": {"Ni1, Ni3 and Ni4": "6 O at 1.97 to 2.20 Å [NiO₆ octahedron, uneven bonds, angles 82 to 98°]", "Ni2": "6 O at 1.78 to 2.12 Å [NiO₆ octahedron, uneven bonds, angles 82 to 95°]", "Mo1, Mo2, Mo3 and Mo4": "4 O at 1.73 to 1.83 Å [MoO₄ tetrahedron]", "O1, O2, O5, O6, O8, O10, O12, O14, O15 and O19": "1 Mo at 1.73 to 1.76 Å and 1 Ni at 1.97 to 2.06 Å (Mo–O–Ni 122 to 161°)", "O3, O4, O7, O9, O11 and O18": "1 Mo at 1.80 to 1.83 Å and 2 Ni at 2.03 to 2.14 Å", "O13": "1 O at 1.21 Å and 1 Ni at 2.20 Å (O–O–Ni 118°)", "O16": "1 O at 1.21 Å", "O17": "1 Ni at 1.78 Å"}, "shortest_distances_of_other_pairs_Å": {"Ni–Ni": 3.09, "Ni–Mo": 3.31, "Mo–Mo": 3.89}, "lowest_mixture_of_other_formulas": [{"formula": "NiMoO4", "space_group": "P2/c", "share_of_atoms": 0.889, "formation_energy_eV_per_atom": -1.743, "structure_is_from": "the Materials Project"}, {"formula": "O2", "share_of_atoms": 0.111}], "energy_above_that_mixture_meV_per_atom": 79}, "notes_on_the_results": {"notes": ["DFT reaches this structure both by itself and after a learned potential has taken the relaxation's first steps. No distortion of lower symmetry was looked for, except any that an order of spins or orbitals brings, so the crystal may be unstable against one.", "Through their 6 O, Ni1 and Ni4 each share edges with 2 Ni, and corners with 6 Mo. Through their 6 O, Ni2 and Ni3 each share an edge with 1 Ni, and corners with 5 Mo. Through their 4 O, Mo1 and Mo2 each share corners with 5 Ni. Through their 4 O, Mo3 and Mo4 each share corners with 6 Ni.", "No other structure of this formula was found to lie lower.", "The crystal holds O₂ or O₃ units that are hardly reduced. They gain from oxygen's fitted energy without having reacted, so it looks more stable than it is.", "Occupations of the d shells' natural orbitals, out of 1 for each spin, with U = 2.7 eV on Mo and 2.4 eV on Ni: Ni1, majority 1.00 × 3, 0.99 × 2 and minority 0.99 × 3, 0.14, 0.12; Ni2, majority 1.00 × 3, 0.99 × 2 and minority 0.99, 0.83, 0.82, 0.28, 0.18; Ni3, majority 1.00, 0.99 × 3, 0.97 and minority 0.99 × 3, 0.15, 0.13; Ni4, majority 1.00 × 2, 0.99 × 3 and minority 0.99 × 3, 0.14, 0.13. Other sites are left out."]}, "run_times": {"relaxation_and_ground_state": ["The learned potential PET-OMat, first guess at the structure, which DFT may not use (27 atoms): 17 s on 4 vCPUs (AMD EPYC).", "r²SCAN+U single point, 89 runs: from 22 s (27 atoms, 60 k-points, light settings) to 4.7 min (54 atoms, 64 k-points, spin-polarised) on 16 vCPUs, summing to 1.7 h.", "r²SCAN+U relaxation, 3 runs (27 atoms, spin-polarised): from 94 s (24 k-points, 11 steps) to 2.8 min (60 k-points, 10 steps) on 16 vCPUs (AMD EPYC), summing to 5.9 min.", "r²SCAN+U single point with band energies, 2 runs (54 atoms, 64 k-points, spin-polarised): 5.3 min (bands at 63 k-points) and 6.6 min (bands at 124 k-points) on 16 vCPUs (AMD EPYC).", "Together these used 32 vCPU-hours."]}}